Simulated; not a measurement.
{"formula": "DyPt2Ge2", "space_group": "P4/nmm", "property": "surface energy and work function", "of": {"face": "(0 0 1)", "terminations": ["Dy, with Pt at 1.25 Å beneath it as cut", "Ge, with 2 Pt at 1.34 Å beneath it as cut"]}, "method": {"name": "r²SCAN on a slab", "program": "our DFT code", "known_error": "In our r²SCAN tests, work functions were 0.2 eV too low on average and up to 0.7 (37 faces of 16 crystals), and five elements' mean surface energies within 21% of measurement; compounds' are untested."}, "notes": ["The surface stress is rough: in our test on one face of a metal, it went from 0.8 to 1.9 N/m with the mesh and the thickness.", "The cut breaks 21.9 Dy–Ge (3.24 Å), 21.9 Dy–Pt (3.29 Å) and 5.5 Pt–Ge (2.41 Å) bonds per nm², for the two new faces together.", "The slab's two sides differ, so its energy and stress are their means, and any pair of numbers is in the order of the terminations.", "The slab is bare and stoichiometric. A learned potential (PET-OMat) chose its cut and starting positions, from which r²SCAN relaxed it, with its middle held. A reconstruction may have been missed, and no other thickness was tried.", "The values leave out spin–orbit coupling.", "The remaining notes are on the crystal's structure and ground state.", "Dy is calculated as trivalent, with its 4f electrons held in the core, so their moment and levels are left out. Its PAW file is pslibrary's, regenerated with an added f projector that was set by agreement with VASP.", "The ground state's values with spin–orbit coupling are our DFT code's without it, plus the changes that VASP finds in r²SCAN, since our DFT code can't add it with our PAW files that hold 4f electrons in the core."], "structure": {"origin_choice": 2, "cell": {"a": 4.274, "c": 10.042}, "sites": [["Dy", "2c", 0.25, 0.25, 0.2485], ["Pt", "2a", 0.75, 0.25, 0], ["Pt", "2c", 0.25, 0.25, 0.6267], ["Ge", "2b", 0.75, 0.25, 0.5], ["Ge", "2c", 0.25, 0.25, 0.8669]], "relaxed_in": "r²SCAN", "starting_structure": "a calculated one from the Open Quantum Materials Database", "slab": {"atoms": 20, "thickness_A": 20.1, "surface_cell": {"a": 4.27, "b": 4.27, "gamma": 90.0}}}, "values": {"mean_surface_energy_J_per_m2": 1.47, "work_function_eV": [3.07, 4.45], "mean_tensile_surface_stress_averaged_over_directions_N_per_m": 0.6, "outer_atoms_move_out_from_slab_middle_A": [{"Dy": -0.36}, {"Ge": -0.13}]}, "ground_state": {"method": "r²SCAN", "program": "our DFT code", "energy_above_hull_meV_per_atom": 16, "magnetic_order_without_4f_moments": "none"}, "notes_on_the_results": {"notes": ["Another cut of this face gives 1.55 J/m², as the mean of its two sides.", "The remaining notes are on the crystal's structure and ground state.", "The crystal lies 16 meV per atom above another structure of this formula, one built by analogy with a form of LaPt₂Ge₂, in space group P2_1/c."]}, "run_times": {"this_property": ["The learned potential PET-OMat, first guess at the structure, which DFT may not use (10 atoms): 11 s on 4 vCPUs (AMD EPYC).", "The learned potential PET-OMat, screening and relaxations of candidate slabs, 3 runs (at most 112 atoms): from 42 s (1 face) to 4.9 min (13 faces) on 16 vCPUs (AMD EPYC), summing to 6.5 min.", "Our DFT code, r²SCAN relaxation in a fixed cell, 4 runs (cell with vacuum): from 33 s (20 atoms, 81 k-points, 5 steps) to 3.2 min (50 atoms, 24 k-points, 7 steps) on 16 vCPUs (Intel Xeon), summing to 5.9 min.", "Our DFT code, r²SCAN single point, 7 runs: from 7 s (10 atoms, 1,183 k-points) to 90 s (50 atoms, 45 k-points, cell with vacuum) on 16 vCPUs, summing to 5.0 min.", "Together these used 4.6 vCPU-hours.", "These runs were for 4 cuts of its faces together."]}}